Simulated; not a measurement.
{"formula": "LiZnP", "space_group": "F-43m", "property": "relaxed structure and ground state", "method": {"name": "PBE", "program": "VASP 6.6.1", "in_general": "The crystal is relaxed with density functional theory in VASP, a plane-wave PAW code, using PBE, a GGA functional, with spin. DFT starts from a learned potential's guess (PET-MAD or PET-OMat) where that lies near the starting structure, and from the starting structure too where the guess goes far. A few collinear magnetic orders are tried wherever a moment survives, and the relaxation keeps the starting symmetry unless such an order lowers it. All this is at 0 K, for perfectly ordered crystals, without zero-point energy, spin–orbit coupling, a Hubbard U or long-range dispersion forces. VASP gives the energies, forces and stresses, and our own optimiser moves the atoms and the cell, with the stress corrected for the finite cutoff."}, "structure": {"cell": {"a": 5.753}, "sites": [["Li", "4a", 0, 0, 0], ["Zn", "4b", 0.5, 0.5, 0.5], ["P", "4c", 0.25, 0.25, 0.25]], "relaxed_in": "PBE", "starting_structure": "a measured one from the Crystallography Open Database", "before_relaxation": {"space_group": "F-43m", "cell": {"a": 5.779}, "sites": [["Li", "4a", 0, 0, 0], ["Zn", "4b", 0.5, 0.5, 0.5], ["P", "4c", 0.25, 0.25, 0.25]]}}, "values": {"volume_Å3_per_atom": 15.87, "density_g_per_cm3": 3.6, "formation_energy_eV_per_atom": -0.572, "band_gap_eV": 1.34, "least_direct_gap_eV": 1.49, "magnetic_order": "none"}, "measured": ["Measured at an unlisted temperature: a = 5.779 Å (Monatshefte für Chemie 80, 734, 1949; COD 1538772). The relaxed volume is 1.3% smaller."], "notes_on_the_results": {"notes": ["Relaxed LiZnP: space group F-43m, 3 atoms in the primitive cell, 15.87 Å³ per atom, 3.60 g/cm³", "Neighbours: Li has 4 P at 2.49 Å and 6 Zn at 2.88 Å [LiP₄ tetrahedron]. Zn has 4 P at 2.49 Å and 6 Li at 2.88 Å [ZnP₄ tetrahedron]. P has 4 Li at 2.49 Å and 4 Zn at 2.49 Å [PLi₄Zn₄ cube].", "Formation energy: −0.572 eV per atom, from bcc Li (space group Im-3m), hcp Zn (space group P6_3/mmc) and black P (space group Cmce; measured enthalpies start from red P or else from white P, which lies higher).", "Magnetism: no moments survive from a start with parallel spins.", "Band gap (PBE): 1.34 eV, indirect, from Γ to X. The least direct gap is 1.49 eV, at Γ."]}, "run_times": {"this_calculation": ["VASP, PBE single point, 2 runs (3 atoms): 5 s (5×5×5 k-mesh, spin-polarised, light settings) and 6 s (432 k-points) on 16 vCPUs.", "The learned potential PET-OMat, finite-difference Hessian to precondition DFT's relaxation (3 atoms): 10 s on 4 vCPUs (AMD EPYC).", "VASP, PBE relaxation (3 atoms, 5×5×5 k-mesh, 2 steps): 8 s on 16 vCPUs (AMD EPYC).", "VASP, PBE single point with band energies (3 atoms, 6×6×6 k-mesh, bands at 81 k-points): 13 s on 16 vCPUs (AMD EPYC).", "Together these used 9.2 vCPU-minutes."]}}